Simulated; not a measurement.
{"formula": "CeY3S6", "space_group": "P2_1/m", "property": "band gap", "method": {"name": "HSE06, without phonons or spin–orbit coupling", "program": "dft", "known_error": "We have no test on such magnets, and in our tests on 44 magnetic insulators of 3d metals HSE06 missed the measured gap by 0.7 eV on average."}, "notes": ["Whether the gap is direct is judged in the zone of the magnetic cell, which is twice as large as the crystal's primitive cell and folds its bands.", "The remaining notes are on the crystal's structure and ground state.", "r²SCAN leaves the 4f electron of trivalent Ce at the Fermi level, which can make an insulator a metal. A partly filled 4f shell has several states in r²SCAN, and a calculation can end in one that is up to 0.1 eV per atom above the lowest.", "r²SCAN can choose the wrong magnetic order, or give one to a crystal that really has none."], "caution": "The crystal's structure or ground state is in some doubt; see the notes after the results.", "structure": {"cell": {"a": 11.098, "b": 4.008, "c": 11.361, "beta": 108.73}, "sites": [["Ce", "2e", 0.0487, 0.25, 0.1936], ["Y", "2e", 0.1611, 0.25, 0.5865], ["Y", "2e", 0.4408, 0.25, 0.3328], ["Y", "2e", 0.6797, 0.25, 0.0017], ["S", "2e", 0.1177, 0.25, 0.9627], ["S", "2e", 0.395, 0.25, 0.5589], ["S", "2e", 0.4775, 0.25, 0.1114], ["S", "2e", 0.7347, 0.25, 0.7721], ["S", "2e", 0.8046, 0.25, 0.2511], ["S", "2e", 0.9178, 0.25, 0.5935]], "relaxed_in": "r²SCAN", "starting_structure": "a calculated one from the Materials Project"}, "values": {"band_gap_eV": 1.88, "gap_type": "direct", "least_direct_gap_eV": 1.88}, "ground_state": {"method": "r²SCAN", "program": "dft", "energy_above_hull_meV_per_atom": 0, "band_gap_eV": 0.56, "magnetic_order": "antiferromagnetic", "kind_of_order_is_decided_in_this_method": false}, "notes_on_the_results": {"notes": ["The remaining notes are on the crystal's structure and ground state.", "The magnetic order is undecided, since the lowest states are too close to rank with confidence.", "The gap depends on the order: in r²SCAN and on the same k-points, another state, with a net moment of 1.0 μB per formula unit, has a gap that is 0.09 eV narrower."]}, "run_times": {"this_property": ["HSE06 single point with band energies (40 atoms, 9 k-points, bands at 7 k-points, spin-polarised): 47 min on 32 vCPUs (AMD EPYC)."]}}